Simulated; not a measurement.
{"formula": "CsPbF3", "space_group": "Pm-3m", "property": "lattice thermal conductivity", "of": {"temperature_K": 300}, "method": {"name": "harmonic phonons by finite displacements in r²SCAN", "program": "Our DFT code for the forces and phonopy 4.13 for the interpolation, with our own scripts for the force constants and sums", "known_error": "In our tests of r²SCAN, 11 of 136 crystals with a measured structure had an imaginary mode, and in 7 crystals whose lowest mode was at 20i to 73i cm⁻¹, VASP's lay within 9 cm⁻¹ of it."}, "notes": ["The vibrations are calculated without spin–orbit coupling, which can shift them with such heavy atoms.", "The remaining notes are on the crystal's structure and ground state.", "A real form can lie above another if it is made at high pressure or temperature. DFT can also misrank two forms, as r²SCAN puts rutile above anatase, and hcp Co above bcc.", "Without spin–orbit coupling, the gap in r²SCAN of a halide of Tl or Pb is typically about 10% too narrow.", "With spin–orbit coupling a gap in r²SCAN is usually too narrow, so it needn't be nearer the real one than the gap without."], "caution": "Some of these results are doubtful; see the notes after them.", "values": {"conductivity_W_per_m_K": null}, "structure": {"cell": {"a": 4.832}, "sites": [["Cs", "1a", 0, 0, 0], ["Pb", "1b", 0.5, 0.5, 0.5], ["F", "3c", 0, 0.5, 0.5]], "relaxed_in": "r²SCAN", "starting_structure": "a measured one from the Crystallography Open Database"}, "ground_state": {"method": "r²SCAN", "program": "our DFT code", "energy_above_hull_meV_per_atom": 13, "magnetic_order": "none"}, "notes_on_the_results": {"notes": ["No conductivity was calculated, since the Boltzmann equation needs every phonon to be real.", "There are imaginary modes at 14 of the 14 wavevectors that were calculated. The lowest calculated mode is 68i cm⁻¹ at Γ. It has 94% of its kinetic energy on F. F moves furthest. So the crystal would distort at 0 K, unless zero-point motion prevents it. Heat can make such a structure stable, which harmonic phonons can't show.", "The remaining notes are on the crystal's structure and ground state.", "The crystal lies 13 meV per atom above another structure of this formula, one built by analogy with a form of CsSnF₃, in space group Pnma."]}, "run_times": {"this_property": ["Our DFT code, r²SCAN single point, 25 runs: from 6 s (5 atoms, 128 k-points) to 42 s (20 atoms, 32 k-points) on 4 vCPUs (AMD EPYC), summing to 11 min.", "Our DFT code, r²SCAN single point, 14 runs (40 atoms, 16 k-points): 10 to 23 s each on 16 vCPUs (AMD EPYC), summing to 3.7 min.", "Our DFT code, r²SCAN DFPT permittivity and Born charges with their ground state (5 atoms, 5×5×5 k-mesh, further k-points of its own for the field's response): 23 s on 4 vCPUs (AMD EPYC).", "phonopy, phonon spectrum and thermal properties from given force constants (5 atoms): 2 s on 4 vCPUs (AMD EPYC).", "phonopy, phonon density of states from given force constants (5 atoms): 4 s on 4 vCPUs (AMD EPYC).", "Together these used 1.8 vCPU-hours."]}}